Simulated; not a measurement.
{"formula": "LuCoGe", "space_group": "Pnma", "property": "electric field gradients and quadrupole couplings", "method": {"name": "r²SCAN", "program": "dft", "known_error": "In our tests on 74 crystals, none a known magnet or with a U, 83 quadrupole couplings lay typically 10% from the measured ones, but small ones can be far off, and in four salts with nearly degenerate d orbitals Fe's Mössbauer splittings were mostly 1.6 to 3 times too large."}, "notes": ["The gradients are for atoms at rest. Vzz is the tensor's principal value of largest size. A coupling is the size of eQVzz/h, for the isotope's tabulated quadrupole moment Q (Stone, IAEA, INDC(NDS)-0833, 2021).", "Spin–orbit coupling is left out, which can move the gradients at and beside Lu. In our tests it moved some heavy elements' by next to nothing, and Bi's in Bi₂Se₃ by over half.", "The gradients are those of the magnetic state, whose order, uneven filling of the orbitals or slight distortion can give a site a gradient or an asymmetry that the structure's symmetry forbids. Where it makes a site's atoms differ, the largest is given. An NQR line leaves out the hyperfine field of that order, which would split it.", "The remaining notes are on the crystal's structure and ground state.", "r²SCAN can give a metal moments that are too large, or that the real one lacks, and can choose the wrong order."], "caution": "Some of these results are doubtful; see the notes after them.", "values": {"sites": {"Lu": {"Vzz_1e21_V_per_m2": -9.52, "asymmetry": 0.46, "isotope": "175Lu", "quadrupole_coupling_size_MHz": 804, "highest_NQR_line_MHz": 168}, "Co": {"Vzz_1e21_V_per_m2": -5.92, "asymmetry": 0.69, "Vzz_axis": "at 64° to its shortest bond (to Ge)", "isotope": "59Co", "quadrupole_coupling_size_MHz": 60.2, "highest_NQR_line_MHz": 12.2}, "Ge": {"Vzz_1e21_V_per_m2": -4.14, "asymmetry": 0.69, "isotope": "73Ge", "quadrupole_coupling_size_MHz": 19.6, "highest_NQR_line_MHz": 3.14}}}, "structure": {"cell": {"a": 6.752, "b": 4.162, "c": 7.116}, "sites": [["Lu", "4c", 0.0108, 0.25, 0.2018], ["Co", "4c", 0.344, 0.25, 0.9377], ["Ge", "4c", 0.2078, 0.25, 0.6038]], "relaxed_in": "r²SCAN", "starting_structure": "a calculated one from the Materials Project"}, "ground_state": {"method": "r²SCAN", "program": "dft", "energy_above_hull_meV_per_atom": 0, "magnetic_order": "antiferromagnetic"}, "notes_on_the_results": {"notes": ["By Löwdin's projections, Co's d orbitals hold 7.88 electrons, and dxy + dx²−y² − (dxz + dyz)/2 − dz² is −0.17, with z along the axis of Vzz. These counts move charge from anions to cations, so they compare only between sites with like neighbours, and to about 0.03 electron. A positive imbalance makes Vzz more positive, but uneven p orbitals, which aren't counted, often outweigh it.", "At Lu and Ge, a coarser mesh of k-points may change the gradient by up to a quarter, or by 0.04 × 10²¹ V/m² where it is small.", "The remaining notes are on the crystal's structure and ground state.", "Learned potentials relaxed some other structures of this formula and put them higher, and DFT didn't calculate them, so one may still be lower.", "In its magnetic order, a distortion strains the crystal by up to 0.4% and shifts atoms by up to 0.01 Å, which is averaged out in the structure that is given."]}, "run_times": {"this_property": ["r²SCAN single point with electric field gradients, 2 runs (24 atoms, spin-polarised): 2.8 min (240 k-points) and 6.0 min (490 k-points) on 16 vCPUs (AMD EPYC).", "r²SCAN single point (24 atoms, 240 k-points, spin-polarised): 4.4 min on 16 vCPUs (AMD EPYC).", "Together these used 3.5 vCPU-hours."]}}